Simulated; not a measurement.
{"formula": "Ta4MoSe10", "space_group": "R3m", "property": "orbital make-up of the electronic states", "method": {"name": "r²SCAN+rVV10, with Löwdin's projections of the states", "program": "our DFT code", "known_error": "In our tests on 61 crystals, our DFT code and VASP agreed within 0.05 eV on a centre and 1 point on a share nine times in ten, but another choice of orbitals often changes a share by 10 to 60% of itself, and typically moves a centre by 0.1 eV, or by 0.3 for an early metal's d and 0.7 for a metal's p."}, "notes": ["Our DFT code projects the states on free atoms' orbitals, made orthogonal by Löwdin's method, and our own script averages over energy, so counts and shares are approximate.", "A shell's centre is the mean energy of the middle 80% of its filled states, over all its element's atoms, and its marks are the means around their 10% and 90% points. Its count includes its share of the bonds, so a formally empty shell has one too.", "Energies are from the Fermi level, and states are counted down to −17 eV. A shell may have gaps between its marks, so its centre is a mean and needn't be a level. Weight in a distant band can pull a mark far out, and the centre too.", "Densities of states are of both spins, and are converged to about 5%, except beside narrow peaks and in dips. Those at the Fermi level are averaged over about 0.1 eV, so beside a steep edge they take in its tail.", "The rest of the states lies in shells that aren't named, such as most elements' outer s, or in no orbital, as between the atoms. Most metals' empty p shells aren't projected on, so their neighbours' counts and shares take in part of that weight.", "These states are calculated without spin–orbit coupling, which would split Se 4p and Ta 5d.", "The remaining notes are on the crystal's structure and ground state.", "The magnetic orders were compared without spin–orbit coupling, which is strong on Ta, and can change which is lowest."], "caution": "The crystal's structure or ground state is in some doubt; see the notes after the results.", "structure": {"cell": {"a": 3.427, "c": 97.103}, "sites": [["Ta", "3a", 0, 0, 0], ["Ta", "3a", 0, 0, 0.1993], ["Ta", "3a", 0, 0, 0.4004], ["Ta", "3a", 0, 0, 0.5996], ["Mo", "3a", 0, 0, 0.8], ["Se", "3a", 0, 0, 0.0498], ["Se", "3a", 0, 0, 0.0843], ["Se", "3a", 0, 0, 0.2491], ["Se", "3a", 0, 0, 0.2836], ["Se", "3a", 0, 0, 0.45], ["Se", "3a", 0, 0, 0.4833], ["Se", "3a", 0, 0, 0.6495], ["Se", "3a", 0, 0, 0.6839], ["Se", "3a", 0, 0, 0.8488], ["Se", "3a", 0, 0, 0.8832]], "relaxed_in": "r²SCAN+rVV10", "starting_structure": "a calculated one from the Materials Project"}, "values": {"filled_shells": {"Ta 5d": {"electrons_per_atom": 3.9, "centre_eV": null, "lower_mark_eV": null, "upper_mark_eV": -0.5}, "Mo 4d": {"electrons_per_atom": 5.2, "centre_eV": -2.86, "lower_mark_eV": null, "upper_mark_eV": -0.8}, "Se 4p": {"electrons_per_atom": 4.3, "centre_eV": -3.21, "lower_mark_eV": -5.4, "upper_mark_eV": -1.3}}, "states_at_the_fermi_level_per_eV_per_atom": 0.39, "mean_states_per_eV_per_atom_in_ranges_from_the_fermi_level": {"−1.5 to 0 eV": 0.49, "−0.3 to 0 eV": 0.3, "0 to 0.3 eV": 0.43, "0 to 1.5 eV": 0.23}, "shares_at_the_fermi_level_percent": {"Ta 5d": 71, "Se 4p": 21, "Mo 4d": 1, "the rest": 7}, "states_at_the_fermi_level_per_eV_per_atom_of_its_element": {"Ta 5d": 1.03, "Mo 4d": 0.067, "Se 4p": 0.12}}, "ground_state": {"method": "r²SCAN+rVV10", "program": "our DFT code", "energy_above_hull_meV_per_atom": 11, "magnetic_order": "ferromagnetic", "kind_of_order_is_decided_in_this_method": false}, "notes_on_the_results": {"notes": ["Part of Ta 5d lies far down, among the s bands, which pull its lower mark down to −8.8 eV, and can pull its centre too, which comes out at −3.02 eV, so neither is given as a value.", "Part of Mo 4d lies far down, among the s bands, which pull its lower mark down to −7.1 eV, so that isn't given as a value.", "Within 1.5 eV of the Fermi level the density of states, per eV and atom and averaged over about 0.1 eV, is highest (0.92) at the lower end of that range. Within 1.5 eV of the Fermi level it is lowest (0.086) at +1.10 eV.", "The remaining notes are on the crystal's structure and ground state.", "The crystal lies 11 meV per atom above another structure of this formula, one from the Materials Project in space group Cm.", "The magnetic order is undecided, since the lowest states are too close to rank with confidence. DFT often gives a metal weak moments that the real one lacks, so this one's may not be real."]}, "run_times": {"this_property": ["Our DFT code, r²SCAN+rVV10 single point with density of states (15 atoms, 12×12×12 k-mesh, 22×22×22 k-mesh for the density of states, spin-polarised): 31 min on 16 vCPUs (Intel Xeon).", "Our DFT code, r²SCAN+rVV10 single point with density of states (15 atoms, 18×18×18 k-mesh, 22×22×22 k-mesh for the density of states, spin-polarised): 32 min on 32 vCPUs (Intel Xeon).", "Together these used 26 vCPU-hours."]}}